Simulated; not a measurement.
{"formula": "PbAl2Te4", "space_group": "P4/nbm", "property": "electric field gradients and quadrupole couplings", "method": {"name": "r²SCAN+rVV10", "program": "dft", "known_error": "In our tests on 74 crystals, 83 quadrupole couplings of various elements lay typically 10% from the measured ones, and within 25% four times in five, though small ones can be far off."}, "notes": ["The gradients are for atoms at rest. Vzz is the tensor's principal value of largest size. A coupling is the size of eQVzz/h, for the isotope's tabulated quadrupole moment Q (Stone, IAEA, INDC(NDS)-0833, 2021). A site's number counts its element's sites in the structure's order.", "Spin–orbit coupling is left out, which can move the gradients at and beside Pb and Te. In our tests it moved some heavy elements' by next to nothing, and Bi's in Bi₂Se₃ by over half.", "We haven't compared a gradient at Pb with measurement, so the known error doesn't cover it.", "The remaining notes are on the crystal's structure and ground state.", "Without spin–orbit coupling, the gap in r²SCAN+rVV10 of a compound of Pb, Bi or Po can be far wider than the real one, as it is in PbTe and Bi₂Te₃.", "With spin–orbit coupling a gap in r²SCAN+rVV10 is usually too narrow, so it needn't be nearer the real one than the gap without."], "caution": "Some of these results are doubtful; see the notes after them.", "values": {"sites": {"Pb": {"Vzz_1e21_V_per_m2": 5.37, "asymmetry": 0.0}, "Al1": {"Vzz_1e21_V_per_m2": -0.169, "asymmetry": 0.0, "Vzz_axis": "along c", "isotope": "27Al", "quadrupole_coupling_size_MHz": 0.598, "highest_NQR_line_MHz": 0.179}, "Al2": {"Vzz_1e21_V_per_m2": -0.27, "asymmetry": 0.0, "Vzz_axis": "along c", "isotope": "27Al", "quadrupole_coupling_size_MHz": 0.974, "highest_NQR_line_MHz": 0.292}, "Te": {"Vzz_1e21_V_per_m2": -14.4, "asymmetry": 0.98}}}, "structure": {"origin_choice": 2, "cell": {"a": 8.17, "c": 6.709}, "sites": [["Pb", "2a", 0.25, 0.25, 0], ["Al", "2c", 0.75, 0.25, 0], ["Al", "2d", 0.75, 0.25, 0.5], ["Te", "8m", 0.074, 0.926, 0.248]], "relaxed_in": "r²SCAN+rVV10", "starting_structure": "a calculated one, made by putting other elements into a structure from the Materials Project or the Crystallography Open Database and relaxing it with the learned potential PET-OMat"}, "ground_state": {"method": "r²SCAN+rVV10", "program": "dft", "energy_above_hull_meV_per_atom": 15, "magnetic_order": "none"}, "notes_on_the_results": {"notes": ["By Löwdin's projections, Al1's p orbital along the axis of Vzz holds 0.59 electrons, and the two across it 0.63 each on average; Al2's p orbital along the axis of Vzz holds 0.59 electrons, and the two across it 0.61 each on average. These counts move charge from anions to cations, so they compare only between sites with like neighbours, and to about 0.03 electron. In our tests an imbalance of under 0.2 electron followed the gradient poorly.", "Where the asymmetry is near 1, Vzz's sign and axis say little."]}, "run_times": {"this_property": ["r²SCAN+rVV10 single point with electric field gradients (14 atoms, 96 k-points): 30 s on 4 vCPUs (Intel Xeon).", "r²SCAN+rVV10 single point (14 atoms, 96 k-points): 43 s on 4 vCPUs (Intel Xeon).", "Together these used 4.9 vCPU-minutes."]}}